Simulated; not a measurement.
{"formula": "KNbS2", "space_group": "P6_3/mmc", "property": "Seebeck coefficient against doping and temperature", "of": {"carriers": "holes"}, "method": {"name": "Boltzmann equation at a constant relaxation time, on r²SCAN's bands with spin–orbit coupling", "program": "The DFT code and BoltzTraP2 26.3.1", "known_error": "In our tests on 18 doped crystals with gaps under 1 eV in r²SCAN, it missed 76 measured coefficients by 24 μV/K in the median, and nine in ten by under 100. Our checks add no k-points between the lines that a note describes, so a value can occasionally be off by several times what they show, above all where many bands cross near an edge, as in a supercell."}, "notes": ["Each mass is that of one parabolic band with as many holes and the same conductivity or Seebeck coefficient. Those are of the holes alone, and count the undoped crystal's own among them.", "The values without an axis are for grains of all orientations side by side.", "While one sign of carrier conducts, the coefficient depends on how the relaxation time changes with energy, and not on its length. The second set of values has scattering in proportion to the density of states, which in doped crystals missed measurements by more, nearly always falling short, and sometimes had the wrong sign.", "Doping only moves the Fermi level in the static crystal's bands, which is crude at 10²¹ per cm³. Phonon drag and polarons are left out, and whether the crystal can be so doped or so heated isn't calculated."], "caution": "Some of these results are doubtful; see the notes after them.", "structure": {"cell": {"a": 3.463, "c": 15.542}, "sites": [["K", "2a", 0, 0, 0], ["Nb", "2b", 0, 0, 0.25], ["S", "4f", "1/3", "2/3", 0.1512]], "relaxed_in": "r²SCAN", "starting_structure": "a calculated one from the Materials Project"}, "values": {"net_doping_per_cm3": [1e+18, 1e+19, 1e+20, 1e+21], "seebeck_coefficient_microvolt_per_K": {"300 K": [415, 224, null, 46], "600 K": [512, 316, 144, 79], "900 K": [431, 384, 208, 105]}, "seebeck_coefficient_with_scattering_by_density_of_states_microvolt_per_K": {"300 K": [366, 178, null, 2], "600 K": [453, 258, null, -4], "900 K": [481, 308, null, 3]}, "seebeck_coefficient_by_axis_microvolt_per_K": {"a": {"300 K": [416, 225, 78, 51], "600 K": [517, 322, 154, 92], "900 K": [435, 402, 228, 123]}, "c": {"300 K": [414, null, null, null], "600 K": [504, 309, null, null], "900 K": [null, null, null, null]}}, "conductivity_over_relaxation_time_1e18_per_ohm_m_s": {"300 K": [0.05, 0.5, 4.5, null], "600 K": [0.046, 0.46, 4.3, null], "900 K": [0.054, 0.41, 3.9, 28]}, "conductivity_over_relaxation_time_by_axis_1e18_per_ohm_m_s": {"a": {"300 K": [0.042, 0.42, 3.8, 35], "600 K": [0.039, 0.39, 3.7, 34], "900 K": [0.049, 0.37, 3.6, 33]}, "c": {"300 K": [0.067, null, 5.9, null], "600 K": [0.06, 0.6, null, null], "900 K": [null, null, null, null]}}, "undoped_seebeck_coefficient_microvolt_per_K": {"600 K": 95, "900 K": 51}, "undoped_seebeck_coefficient_with_scattering_by_density_of_states_microvolt_per_K": {"600 K": 779, "900 K": 511}, "undoped_seebeck_coefficient_by_axis_microvolt_per_K": {"a": {"600 K": 50, "900 K": 28}, "c": {"600 K": 159, "900 K": null}}, "undoped_conductivity_over_relaxation_time_1e18_per_ohm_m_s": {"600 K": 0.00077, "900 K": 0.032}, "undoped_conductivity_over_relaxation_time_by_axis_1e18_per_ohm_m_s": {"a": {"600 K": 0.00068, "900 K": 0.029}, "c": {"600 K": 0.00096, "900 K": null}}, "undoped_carriers_of_each_sign_per_cm3": {"600 K": 1e+16, "900 K": 4.6e+17}, "fermi_level_below_the_valence_band_top_eV": {"300 K": [-0.06, 0.01, 0.13, 0.42], "600 K": [-0.18, -0.05, 0.11, 0.4], "900 K": [-0.31, -0.14, 0.07, 0.38]}, "conductivity_mass_in_electron_masses": {"300 K": [0.56, 0.57, 0.62, null], "600 K": [0.61, 0.61, 0.66, null], "900 K": [0.68, 0.68, 0.73, 1.0]}, "seebeck_mass_in_electron_masses": {"300 K": [0.54, 0.55, null, 1.6], "600 K": [0.58, 0.58, 0.62, 1.4], "900 K": [0.67, 0.67, 0.74, 1.3]}, "highest_power_factor_over_relaxation_time_1e10_W_per_m_K2_s": {"300 K": null, "600 K": null, "900 K": 31}, "doping_at_that_power_factor_per_cm3": {"300 K": null, "600 K": null, "900 K": 1e+21}, "seebeck_coefficient_at_that_power_factor_microvolt_per_K": {"300 K": null, "600 K": null, "900 K": 105}, "with_a_coefficient_of_at_least_100_microvolt_per_K": {"highest_power_factor_over_relaxation_time_1e10_W_per_m_K2_s": {"300 K": null, "600 K": null}, "doping_at_that_power_factor_per_cm3": {"300 K": null, "600 K": null}, "seebeck_coefficient_at_that_power_factor_microvolt_per_K": {"300 K": null, "600 K": null}}, "gap_of_these_bands_eV": 0.98}, "ground_state": {"method": "r²SCAN", "program": "dft", "energy_above_hull_meV_per_atom": 0, "magnetic_order": "none"}, "notes_on_the_results": {"notes": ["The undoped crystal's own electrons and holes change the coefficient by 10 μV/K or more up to 10¹⁸ per cm³ at 900 K, and the second set's often at heavier doping and lower temperature too. Those values hang on the gap, and on giving electrons and holes the same relaxation time. r²SCAN usually makes a gap too narrow. HSE06 gives these bands a gap of 1.29 eV.", "The bands have a gap of 0.98 eV, against a gap of 0.99 eV without spin–orbit coupling.", "The sums count the calculated bands' states within 1.2 eV of the band edges, with BoltzTraP2's limit on the Fermi function's argument (fd._FD_XMAX) set to 60. For the second set, our script finds the mean squared velocity at each energy in bins of 0.005 meV, on up to eight randomly shifted k-meshes.", "BoltzTraP2 interpolated the bands from 238 k-points that symmetry leaves distinct, and misses further points near the edges by about 1 meV. The crystal's lattice planes lie up to 15.5 Å apart, so each k-point near a band edge was put on a line of 12 across the zone, at right angles to those planes. As a check, the sums were repeated with lines of half as many, and with a Fourier series that is smoother from one line to the next, each time with other random shifts. That changes the given tables of Seebeck coefficients and conductivities by 5% or less, with a coefficient's size taken as at least 86 μV/K and at most 500. Any that it changes by over 5%, or doesn't give, is null, as is an axis's coefficient wherever its conductivity is. So is any mass or power factor that rests on one, or itself changes by over 10%, or whose best doping isn't settled.", "The undoped values hang on the gap, and the coefficient above all on the assumption that electrons and holes have the same relaxation time. At 600 K they hold only for a perfect crystal, since a real one's defects can outnumber so few carriers. At 300 K so few carriers cross the gap that they aren't given.", "The highest power factor is sought among the dopings of 10¹⁷ to 10²¹ per cm³ that give the coefficient the carriers' own sign, and leave the Fermi level within 0.5 eV of the gap. At 900 K it is still rising at one of those limits.", "The remaining notes are on the crystal's structure and ground state.", "At its size, the gap in r²SCAN is typically 20 to 40% too narrow, by our tests, and can be under half the real one."]}, "run_times": {"this_property": ["r²SCAN+SOC single point with band energies, 2 runs (8 atoms, 98 k-points): 8 s (bands at 32 k-points) and 13 s (bands at 99 k-points) on 16 vCPUs (AMD EPYC).", "r²SCAN+SOC single point with band energies (8 atoms, 98 k-points, bands at 153 k-points): 3.0 min on 4 vCPUs (Intel Xeon).", "BoltzTraP2, band interpolation and Boltzmann transport, 3 runs (8 atoms, 10 bands): from 16 s (136 irreducible k-points) to 20 s (238 irreducible k-points) on 4 vCPUs (Intel Xeon), summing to 54 s.", "Together these used 21 vCPU-minutes."]}}